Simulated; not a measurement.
{"formula": "Ca6Ag5Ge", "space_group": "Cmmm", "property": "plasma frequency and Fermi velocity", "method": {"name": "r²SCAN", "program": "The DFT code and BoltzTraP2 26.3.1", "known_error": "In our tests on 28 metals, its plasma frequencies missed the measured ones by 13% in the median and were mostly too high, most of all in the magnets Fe and FeSn, at 1.7 and 2.6 times the measured."}, "notes": ["BoltzTraP2 interpolated the bands from 3906 irreducible k-points. The sums over the Fermi surface are at 300 K, without spin–orbit coupling. The plasma frequency is Drude's, unscreened. All electrons are taken to have one mean free path λ, which isn't calculated. Correlations that make electrons heavier are left out."], "structure": {"cell": {"a": 5.131, "b": 15.438, "c": 7.487}, "sites": [["Ca", "4k", 0, 0, 0.2575], ["Ca", "8n", 0, 0.3373, 0.2529], ["Ag", "2b", 0.5, 0, 0], ["Ag", "4i", 0, 0.1668, 0], ["Ag", "4j", 0, 0.1724, 0.5], ["Ge", "2c", 0.5, 0, 0.5]], "relaxed_in": "r²SCAN", "starting_structure": "a calculated one from the Alexandria database"}, "values": {"plasma_frequency_eV": 3.84, "rms_fermi_velocity_1e5_m_per_s": 5.12, "resistivity_times_mean_free_path_1e-16_ohm_m2": 18.8, "lowest_plasma_frequency_eV": 3.79, "highest_plasma_frequency_eV": 3.88, "resistivity_times_mean_free_path_along_best_axis_1e-16_ohm_m2": 18.5, "resistivity_times_mean_free_path_along_worst_axis_1e-16_ohm_m2": 19.3}, "ground_state": {"method": "r²SCAN", "program": "dft", "energy_above_hull_meV_per_atom": 42, "magnetic_order": "none"}, "notes_on_the_results": {"notes": ["The plasma frequency is 3.88 eV along a, 3.86 along c and 3.79 along b, with a root mean square of 3.84. On their own k-mesh, these sums have 0.53 states per eV and atom at the Fermi level.", "The resistivity times λ is 18.5 × 10⁻¹⁶ Ω m² along a, 18.6 along c and 19.3 along b, with a harmonic mean of 18.8.", "The remaining notes are on the crystal's structure and ground state.", "The crystal's relaxation began in space group P2/m with 12 atoms in the primitive cell, and ended within 0.03 Å of the higher symmetry of space group Cmmm."]}, "run_times": {"this_property": ["r²SCAN single point with band energies, 13 runs (12 atoms, 144 k-points): from 17 s (bands at 84 k-points) to 52 s (bands at 976 k-points) on 16 vCPUs (AMD EPYC), summing to 7.8 min.", "BoltzTraP2, band interpolation and Boltzmann transport, 4 runs (12 atoms, 7 bands): from 3 s (196 irreducible k-points) to 11 s (1,418 irreducible k-points) on 4 vCPUs (AMD EPYC), summing to 24 s.", "BoltzTraP2, band interpolation and Boltzmann transport (12 atoms, 7 bands, 3,906 irreducible k-points): 41 s on 32 vCPUs (AMD EPYC).", "Together these used 2.5 vCPU-hours."]}}